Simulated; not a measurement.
{"formula": "MnRu4Ga3", "space_group": "I4/mmm", "property": "magnetic moments under pressure", "method": {"name": "r²SCAN, from cells of slightly less and more volume with the shape and atoms relaxed, at 0 K", "program": "dft", "known_error": "In our tests of r²SCAN on three strongly magnetic metals, the net moment's fall with pressure was within 12% of the measured one in two of them, but three times too small in YFe₂, and in 29 crystals whose d ln m/d ln V was 1 or more, another meta-GGA found no magnetic order in half, and typically differed by a factor of two in the rest."}, "notes": ["The remaining notes are on the crystal's structure and ground state.", "r²SCAN can give a metal moments that are too large, or that the real one lacks, and can choose the wrong order."], "values": {"log_moment_slope_with_log_volume": 1.72, "hydrostatic_bulk_modulus_GPa": 223}, "structure": {"cell": {"a": 4.226, "c": 11.978}, "sites": [["Mn", "2a", 0, 0, 0], ["Ru", "8g", 0, 0.5, 0.1249], ["Ga", "2b", 0, 0, 0.5], ["Ga", "4e", 0, 0, 0.2496]], "relaxed_in": "r²SCAN", "starting_structure": "a calculated one from the Alexandria database"}, "ground_state": {"method": "r²SCAN", "program": "dft", "energy_above_hull_meV_per_atom": 0, "magnetic_order": "antiferromagnetic"}, "notes_on_the_results": {"notes": ["With 2% less and more volume (steps of 0.02 in ln V), and the shape and atoms relaxed, in the same magnetic order, the pressure changes by +4.69 and −4.25 GPa, which is a bulk modulus of 223 GPa. Each 1% of volume changes a by 0.34% and c by 0.33%.", "The integral of the spin density's size, which is 0.52 μB per atom, changes by −3.39% when squeezed and by +3.47% when stretched, so d ln m/d ln V is 1.72."]}, "run_times": {"this_property": ["r²SCAN relaxation in a fixed cell, 6 runs (32 atoms, 288 k-points, spin-polarised): from 2.1 min (1 step) to 3.9 min (4 steps) on 16 vCPUs (AMD EPYC), summing to 18 min."]}}